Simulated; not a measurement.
{"material": "amorphous LaAlO₃", "defect": "Nb in place of Al", "method": "These results are calculated by density functional theory, in the hybrid HSE06 unless a key names another functional. The film is modelled by 6 periodic cells, with no surface, which were chosen from 8 for a low energy and a wide gap. First the learned potential PET-MAD-S 1.6 quenched them from the melt at about 60 K/ps, with springs to keep hot anions from pairing. r²SCAN then aged each by keeping whichever of over 100 local disturbances lowered it, and r²SCAN+rVV10 relaxed it to zero stress. Plain r²SCAN then relaxed its atoms once more. Each site is a random Al atom of a cell. The film only relaxes about the defect, and isn't melted or annealed with it, so an impurity that was there during growth may be bonded otherwise. Our plane-wave PAW DFT code relaxed each charge at fixed volume and spin, first in r²SCAN (500 eV) from distorted starts and from the neighbouring charges' structures, and then in HSE06 (450 eV) from the best of those, at the k-point (¼, ¼, ¼), with Γ too for the band edges. Spin–orbit coupling and zero-point motion are left out. Charged cells have Kumagai and Oba's correction, and vertical levels that of Gake et al., both in our own code, with the film's dielectric constants from perturbation theory in r²SCAN, at Γ in one to three of its cells.", "known_error": "In our tests, mostly on vacancies, H and main-group guests in oxides and nitrides, a site's thermodynamic level in HSE06 moved by 0.05 eV in VASP at the same structures (root mean square), by 0.2 in a cell four times as large, and by 0.2 with 60% more starts, which moved a mean of six sites by 0.1. Most hardly moved, and a few by 1 eV or more. Those starts moved HSE06's vertical levels by 0.4 eV, and formation energies in both HSE06 and r²SCAN by 0.2, apart from two sites in Si₃N₄. Where we compared them, HSE06's gaps of such cells lay from about 1.5 eV under measured ones (SiO₂ and AlN) to about 1 over (Nb₂O₅), so whether a level near an edge is in a real film's gap isn't settled.", "check_against_measurements": "In HSE06, eleven vertical levels in amorphous oxides were 0.9 eV from measured absorption, photoemission and detrapping energies (root mean square), which misses our bar of 0.6, though an absorption also has the attraction that these leave out. The error in a change was 1.2 eV, against 2.1 for predicting none. HSE06's thermodynamic levels in two silicate glasses failed against redox potentials in melts: under 80% of pairs were in order, and changes were worse than predicting none. A melt compensates each charge and these cells don't, and the errors follow the defect's charge, by about 1 eV for each unit.", "definitions": "A level is the Fermi level at which two relaxed charges are equal in energy, whatever barrier lies between them. A vertical level keeps the atoms of its first charge, and has no attraction between electron and hole. Each method's edges are its own highest filled and lowest empty levels of the same cell with nothing added. They can be tail states, and they and the film's own traps can lie on the miscoordinated atoms that a fast quench leaves. U is the level at which a charge gains an electron less that at which it loses one. It is given only at sites where every carrier is on or beside the defect, and the spin on the Nb changes in both steps with no bond between anions made or broken, so its mean needn't be the difference of the mean levels. A carrier counts as spread if under about half of it lies in a sphere of 15 atoms' volume. So small a cell can't hold a shallow, hydrogen-like state. A state with no unpaired electron is spin-restricted. Each method has its own state of each charge, which is the lowest that it found, except that one with a spread carrier has to be 0.7 eV lower to count, and one with a carrier trapped elsewhere 0.5 eV. Charges that weren't tried can be lower, as the film itself can trap further carriers. A bond is any contact within 0.45 Å of the covalent radii's sum that no third atom bridges at over 80°. Formation energies have the Fermi level at the method's own valence edge, and exchange atoms with bcc Nb and fcc Al. They leave out what the glass itself gained, where undoing the defect shows a gain. If the Nb held all the change, its formal valence would be the charge plus 3. An atom's spin or share is that in its Voronoi cell.", "charges_tried": ["+2", "+1", "0", "−1"], "site": "3 of 6", "place_angstrom": [10.42, 1.6, 8.35], "bonds_of_the_Al_that_was_there_in_r2scan": "O at 1.72, O at 1.73, O at 1.79, O at 1.79 Å", "the_host_cells_atoms_by_number_of_bonds_in_r2scan": {"Al": {"4": 19, "5": 2}, "La": {"6": 5, "7": 14, "8": 1, "9": 1}, "O": {"3": 23, "4": 38, "5": 2}}, "structure_before_relaxing_made_from_the_r2scan_host": {"lattice_angstrom": [[11.332, 0.289, -0.009], [0.288, 11.696, -0.043], [-0.014, -0.048, 11.391]], "positions_angstrom": {"Al1": [4.22, 6.89, 7.41], "Al2": [6.36, 9.76, 7.39], "Al3": [9.14, 10.61, 2.64], "Al4": [6.61, 5.69, 11.42], "Al5": [6.02, 2.15, 4.17], "Al6": [5.39, 3.03, 1.18], "Al7": [9.27, 9.07, 5.25], "Al8": [6.73, 0.78, 8.24], "Al9": [10.69, 9.24, 0.41], "Al10": [2.46, 10.74, 2.76], "Al11": [7.41, 11.11, 5.25], "Al12": [1.83, 2.21, 9.28], "Al13": [9.64, 5.77, 4.71], "Al14": [2.27, 3.76, 0.57], "Al15": [2.52, 9.67, 0.08], "Al16": [8.37, 2.14, 6.21], "Al17": [7.69, 10.4, 10.29], "Al18": [0.33, 8.42, 3.4], "Al19": [1.83, 5.72, 2.81], "Al20": [4.08, 7.48, 1.73], "La21": [7.16, 7.53, 2.71], "La22": [0.74, 7.24, 6.71], "La23": [10.28, 5.28, 1.05], "La24": [4.07, 8.84, 4.82], "La25": [1.41, 10.44, 8.62], "La26": [11.18, 1.09, 0.65], "La27": [5.16, 8.24, 10.09], "La28": [1.58, 6.44, 10.12], "La29": [5.7, 11.02, 2.06], "La30": [7.32, 6.85, 6.57], "La31": [8.86, 7.44, 9.9], "La32": [4.57, 4.0, 8.62], "La33": [3.71, 0.55, 6.22], "La34": [1.33, 3.65, 6.16], "La35": [4.19, 0.34, 10.24], "La36": [10.05, 4.83, 7.87], "La37": [11.36, 0.13, 5.2], "La38": [4.44, 5.01, 4.81], "La39": [2.5, 2.06, 3.14], "La40": [8.19, 2.7, 10.36], "La41": [8.75, 2.63, 3.09], "O42": [0.9, 5.41, 8.15], "O43": [11.14, 5.66, 5.6], "O44": [5.4, 5.62, 7.05], "O45": [6.68, 6.4, 9.81], "O46": [0.99, 8.23, 8.74], "O47": [1.59, 5.32, 1.06], "O48": [2.4, 3.65, 10.2], "O49": [7.17, 2.9, 5.22], "O50": [5.68, 11.31, 8.11], "O51": [2.44, 10.52, 6.48], "O52": [1.12, 2.66, 1.25], "O53": [5.78, 10.42, 5.69], "O54": [2.11, 4.34, 3.9], "O55": [7.66, 9.73, 2.36], "O56": [4.38, 2.38, 4.61], "O57": [1.89, 9.23, 3.41], "O58": [7.91, 9.44, 6.34], "O59": [3.21, 10.84, 1.17], "O60": [9.77, 1.91, 5.15], "O61": [5.22, 8.37, 7.45], "O62": [3.37, 9.92, 9.95], "O63": [4.96, 8.77, 2.56], "O64": [3.75, 3.53, 1.46], "O65": [8.91, 7.47, 4.58], "O66": [0.89, 0.22, 2.89], "O67": [9.0, 2.55, 7.82], "O68": [10.5, 9.46, 2.22], "O69": [1.67, 1.52, 5.32], "O70": [3.71, 6.55, 9.04], "O71": [6.22, 3.98, 11.37], "O72": [3.38, 6.54, 3.02], "O73": [3.4, 4.09, 6.66], "O74": [10.83, 7.5, 11.33], "O75": [9.23, 0.47, 2.06], "O76": [9.17, 9.74, -0.37], "O77": [10.13, 1.41, 10.04], "O78": [1.7, 0.75, 10.23], "O79": [11.07, 11.86, 7.42], "O80": [11.04, 9.12, 5.07], "O81": [8.59, 5.1, 5.97], "O82": [5.89, 6.99, 4.61], "O83": [8.08, 6.33, 0.85], "O84": [9.42, 4.93, 10.08], "O85": [7.49, 0.6, 6.64], "O86": [9.46, 3.07, 0.93], "O87": [0.76, 9.86, 11.37], "O88": [0.43, 2.48, 8.23], "O89": [7.25, 9.23, 8.97], "O90": [6.58, 0.5, 3.95], "O91": [6.18, 2.37, 8.69], "O92": [3.1, 7.04, 6.08], "O93": [3.8, 11.29, 3.76], "O94": [7.56, 0.32, 9.71], "O95": [3.06, 8.03, 0.41], "O96": [5.42, 6.73, 0.87], "O97": [9.02, 10.65, 4.44], "O98": [5.25, 1.35, 0.69], "O99": [0.45, 6.73, 3.13], "O100": [9.46, 4.92, 3.2], "O101": [3.29, 1.79, 8.36], "O102": [9.52, 7.13, 7.76], "O103": [6.15, 10.3, -0.23], "O104": [6.32, 3.06, 2.68], "Nb105": [10.42, 1.6, 8.35]}}, "gap_in_hse06_ev": 5.32, "gap_in_r2scan_ev": 4.25, "levels": [{"charges": "+2/+1", "above_valence_edge_in_hse06_ev": 3.49, "below_conduction_edge_in_hse06_ev": 1.83, "above_valence_edge_in_r2scan_ev": 2.81}, {"charges": "+1/0", "above_valence_edge_in_hse06_ev": 4.2, "below_conduction_edge_in_hse06_ev": 1.13, "above_valence_edge_in_r2scan_ev": 3.37}, {"charges": "0/−1", "above_valence_edge_in_hse06_ev": 4.9, "below_conduction_edge_in_hse06_ev": 0.42, "above_valence_edge_in_r2scan_ev": 4.02}], "vertical_levels": [{"from_charge": "+2", "to_charge": "+1", "above_valence_edge_in_hse06_ev": 4.82, "below_conduction_edge_in_hse06_ev": 0.5}, {"from_charge": "+1", "to_charge": "+2", "above_valence_edge_in_hse06_ev": 1.83, "below_conduction_edge_in_hse06_ev": 3.5}, {"from_charge": "0", "to_charge": "+1", "above_valence_edge_in_hse06_ev": 2.76, "below_conduction_edge_in_hse06_ev": 2.57}, {"from_charge": "−1", "to_charge": "0", "above_valence_edge_in_hse06_ev": 3.48, "below_conduction_edge_in_hse06_ev": 1.84}], "u_by_charge_in_hse06_ev": {"+1": 0.71, "0": 0.71}, "states_in_hse06": [{"charge": "+2", "unpaired_electrons": 0, "lowest_of_the_charges_tried_at_fermi_levels": "below 3.49 eV", "formation_energy_in_r2scan_ev": -2.71, "correction_included_in_hse06_ev": 0.74, "bonds_of_the_added_Nb": "O at 1.82, O at 1.84, O at 1.97, O at 2.04, O at 2.12, O at 2.65 Å", "other_minima": [{"uncorrected_energy_over_this_in_hse06_ev": 0.32, "unpaired_electrons": 0}], "unpaired_electrons_tried_in_either_method": [0], "starts": {"HSE06": 3, "r²SCAN": 10}, "largest_force_ev_per_angstrom": 0.015, "relaxed_positions_of_atoms_that_moved_over_0.15_angstrom": {"Al11": [7.55, 11.31, 5.33], "Al12": [1.69, 2.1, 9.18], "Al14": [2.18, 3.7, 0.44], "Al16": [8.32, 3.25, 6.19], "La22": [0.91, 7.23, 6.69], "La24": [4.22, 8.88, 4.85], "La28": [1.6, 6.59, 10.16], "La32": [4.34, 3.97, 8.53], "La34": [1.2, 3.56, 5.95], "La36": [10.2, 4.95, 8.07], "La37": [11.65, -0.16, 4.99], "La40": [8.03, 2.81, 10.34], "O48": [2.28, 3.53, 10.09], "O49": [6.93, 3.13, 5.23], "O53": [5.95, 10.51, 5.68], "O58": [7.98, 9.23, 6.44], "O60": [9.81, 2.32, 5.79], "O64": [3.68, 3.47, 1.31], "O66": [0.97, 0.17, 2.72], "O67": [8.58, 2.96, 7.95], "O69": [1.63, 1.43, 5.17], "O73": [3.26, 4.05, 6.56], "O75": [9.38, 0.45, 2.24], "O77": [9.95, 1.3, 9.55], "O78": [1.48, 0.71, 10.19], "O79": [10.95, 11.59, 7.13], "O81": [8.69, 4.97, 6.01], "O85": [7.7, 0.54, 6.86], "O86": [9.37, 2.93, 0.89], "O88": [0.29, 2.32, 8.02], "O90": [6.77, 0.66, 3.99], "O91": [5.91, 2.31, 8.76], "O94": [7.43, 0.43, 9.82], "O100": [9.57, 4.74, 3.29], "O101": [3.11, 1.64, 8.25], "O102": [9.41, 7.04, 7.85], "Nb105": [10.01, 1.51, 7.74]}}, {"charge": "+1", "unpaired_electrons": 1, "carriers": "on or beside the defect", "lowest_of_the_charges_tried_at_fermi_levels": "above 3.49 eV and below 4.20 eV", "formation_energy_in_r2scan_ev": 0.1, "correction_included_in_hse06_ev": 0.29, "bonds_of_the_added_Nb": "O at 1.85, O at 1.87, O at 2.05, O at 2.16, O at 2.34 Å", "atoms_with_most_spin": [{"atom": "Nb105", "spin": 0.8}], "unpaired_electrons_tried_in_either_method": [1], "starts": {"HSE06": 2, "r²SCAN": 13}, "largest_force_ev_per_angstrom": 0.028, "relaxed_positions_of_atoms_that_moved_over_0.15_angstrom": {"Al5": [5.87, 2.29, 4.11], "Al8": [6.74, 0.88, 8.11], "Al11": [7.39, 11.4, 5.15], "Al12": [1.64, 2.06, 9.2], "Al13": [9.68, 5.64, 4.79], "Al14": [2.13, 3.69, 0.46], "Al16": [8.27, 2.94, 6.15], "Al17": [7.83, 10.52, 10.15], "La25": [1.65, 10.43, 8.44], "La28": [1.62, 6.6, 10.17], "La32": [4.35, 3.97, 8.6], "La34": [1.27, 3.52, 6.11], "La35": [4.28, 0.45, 10.15], "La36": [10.18, 4.77, 8.09], "La37": [11.03, 0.32, 4.9], "La40": [8.01, 2.91, 10.43], "La41": [8.57, 2.66, 3.04], "O45": [6.74, 6.54, 9.88], "O48": [2.28, 3.49, 10.11], "O49": [6.84, 3.2, 5.2], "O51": [2.8, 10.35, 6.47], "O52": [0.97, 2.63, 1.22], "O53": [5.97, 10.44, 5.64], "O58": [7.99, 9.11, 6.51], "O60": [9.62, 2.15, 5.24], "O64": [3.61, 3.39, 1.31], "O65": [8.89, 7.3, 4.67], "O67": [8.62, 2.77, 7.92], "O69": [1.52, 1.42, 5.24], "O71": [6.12, 4.14, 11.37], "O75": [9.44, 0.48, 2.46], "O76": [9.26, 9.9, -0.39], "O77": [10.04, 1.58, 10.12], "O78": [1.55, 0.64, 10.2], "O79": [10.99, 11.57, 7.27], "O81": [8.7, 4.76, 6.06], "O85": [7.41, 0.85, 6.5], "O86": [9.26, 3.06, 0.97], "O88": [0.23, 2.3, 8.13], "O90": [6.59, 0.71, 3.81], "O91": [5.92, 2.21, 8.92], "O94": [7.97, 0.31, 9.25], "O96": [5.46, 6.9, 0.89], "O97": [8.89, 10.56, 4.52], "O98": [5.43, 1.43, 0.6], "O101": [3.08, 1.64, 8.24], "O102": [9.48, 6.94, 7.83], "O103": [6.28, 10.58, -0.35], "O104": [6.16, 3.23, 2.65], "Nb105": [9.91, 1.23, 8.31]}}, {"charge": "0", "unpaired_electrons": 2, "carriers": "on or beside the defect", "lowest_of_the_charges_tried_at_fermi_levels": "above 4.20 eV and below 4.90 eV", "formation_energy_in_r2scan_ev": 3.46, "bonds_of_the_added_Nb": "O at 1.89, O at 1.96, O at 2.21, O at 2.22, O at 2.32 Å", "atoms_with_most_spin": [{"atom": "Nb105", "spin": 1.39}, {"atom": "La25", "spin": 0.12, "from_the_added_atom_angstrom": 3.3, "bonds": "O at 2.25, O at 2.34, O at 2.42, O at 2.43, O at 2.63, O at 3.10 Å"}], "unpaired_electrons_tried_in_either_method": [0, 2], "starts": {"HSE06": 3, "r²SCAN": 15}, "largest_force_ev_per_angstrom": 0.015, "relaxed_positions_of_atoms_that_moved_over_0.15_angstrom": {"Al2": [6.52, 9.73, 7.35], "Al5": [5.85, 2.29, 4.12], "Al8": [6.79, 0.88, 8.12], "Al11": [7.39, 11.4, 5.14], "Al12": [1.67, 2.06, 9.19], "Al13": [9.66, 5.61, 4.8], "Al14": [2.12, 3.68, 0.44], "Al16": [8.26, 2.89, 6.18], "Al17": [7.84, 10.5, 10.15], "La25": [1.57, 10.44, 8.47], "La30": [7.34, 6.71, 6.64], "La32": [4.37, 3.95, 8.6], "La34": [1.28, 3.52, 6.1], "La35": [4.29, 0.44, 10.14], "La36": [10.19, 4.69, 8.1], "La37": [11.0, 0.34, 4.87], "La40": [8.03, 2.93, 10.38], "La41": [8.54, 2.66, 3.03], "O48": [2.27, 3.51, 10.09], "O49": [6.81, 3.18, 5.23], "O50": [5.84, 11.28, 8.1], "O51": [2.83, 10.35, 6.5], "O52": [0.93, 2.66, 1.2], "O53": [5.97, 10.44, 5.64], "O56": [4.22, 2.35, 4.56], "O58": [8.0, 9.1, 6.51], "O60": [9.59, 2.17, 5.18], "O64": [3.6, 3.35, 1.28], "O65": [8.89, 7.29, 4.68], "O67": [8.58, 2.77, 7.95], "O69": [1.51, 1.42, 5.21], "O71": [6.09, 4.14, 11.38], "O75": [9.4, 0.47, 2.4], "O76": [9.27, 9.88, -0.38], "O77": [10.05, 1.87, 10.13], "O79": [11.01, 11.5, 7.13], "O81": [8.69, 4.74, 6.07], "O85": [7.42, 0.85, 6.49], "O86": [9.22, 3.13, 0.99], "O88": [0.3, 2.25, 8.07], "O90": [6.58, 0.71, 3.81], "O91": [5.93, 2.18, 8.94], "O94": [8.03, 0.28, 9.27], "O96": [5.46, 6.91, 0.88], "O97": [8.88, 10.55, 4.5], "O98": [5.42, 1.41, 0.63], "O101": [3.13, 1.66, 8.24], "O102": [9.5, 6.91, 7.82], "O103": [6.29, 10.56, -0.35], "O104": [6.12, 3.24, 2.67], "Nb105": [9.98, 1.09, 8.34]}}, {"charge": "−1", "unpaired_electrons": 3, "carriers": "on or beside the defect", "lowest_of_the_charges_tried_at_fermi_levels": "above 4.90 eV", "formation_energy_in_r2scan_ev": 7.49, "correction_included_in_hse06_ev": -0.05, "bonds_of_the_added_Nb": "O at 2.10, O at 2.18, O at 2.19, O at 2.26, O at 2.40 Å", "atoms_with_most_spin": [{"atom": "Nb105", "spin": 2.01}, {"atom": "O79", "spin": 0.15, "from_the_added_atom_angstrom": 2.1, "bonds": "Nb at 2.10, La at 2.26, La at 2.27 Å"}, {"atom": "O88", "spin": 0.13, "from_the_added_atom_angstrom": 2.3, "bonds": "Al at 1.75, Nb at 2.26, La at 2.47, La at 2.48 Å"}, {"atom": "La37", "spin": 0.13, "from_the_added_atom_angstrom": 3.2, "bonds": "O at 2.27, O at 2.36, O at 2.47, O at 2.60, O at 2.80, O at 2.85, O at 3.04 Å"}], "other_minima": [{"uncorrected_energy_over_this_in_hse06_ev": 0.06, "unpaired_electrons": 3}, {"uncorrected_energy_over_this_in_hse06_ev": 0.07, "unpaired_electrons": 1}], "unpaired_electrons_tried_in_either_method": [1, 3], "starts": {"HSE06": 3, "r²SCAN": 15}, "largest_force_ev_per_angstrom": 0.006, "relaxed_positions_of_atoms_that_moved_over_0.15_angstrom": {"Al11": [7.47, 11.32, 5.27], "Al16": [8.29, 3.19, 6.15], "La25": [1.19, 10.6, 8.68], "La36": [10.21, 4.85, 8.07], "O42": [0.99, 5.54, 8.21], "O49": [6.8, 3.18, 5.29], "O53": [5.92, 10.46, 5.64], "O56": [4.3, 2.32, 4.49], "O58": [7.95, 9.18, 6.43], "O60": [9.59, 2.19, 5.43], "O67": [8.55, 3.04, 7.9], "O77": [10.11, 1.31, 9.84], "O79": [10.83, 11.16, 7.19], "O81": [8.7, 4.93, 5.95], "O84": [9.55, 5.01, 10.21], "O85": [7.56, 0.53, 6.78], "O90": [6.7, 0.67, 3.95], "O91": [5.91, 2.25, 8.8], "O100": [9.57, 4.79, 3.26], "O101": [3.15, 1.75, 8.27], "Nb105": [10.03, 1.45, 7.66]}}]}